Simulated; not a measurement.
{"material": "amorphous Ti₀.₈Sr₀.₂O₁.₈ on 4H-SiC", "family": "amorphous insulators on GaN and silicon carbide", "design": {"channel": "4H-SiC", "host": "Ti", "guest": "Sr", "share": 0.2, "nitrogen": 0}, "what": "one periodic stack of amorphous Ti₀.₈Sr₀.₂O₁.₈ and 4H-SiC(0001), with two interfaces", "formula": "Sr7Ti28C120H24O75Si120", "method": "Quenched from the melt with the learned potential PET-MAD, and partly relaxed in r²SCAN with the channel's inner planes held. The barriers use this stack's line-up, HSE06 edges for the channel, and dielectric-dependent PBE0 edges for the vibrating glass. The channel is two mirrored halves, whose backs are capped with hydrogen and face each other across a gap.", "check_against_measurements": {"summary": "Barriers for holes were compared with 18 photoemission values from three groups, mostly of simple oxides on GaN. A change of insulator within one group's values was 0.63 eV off, against 1.03 eV for predicting no change, but among the metal oxides alone it was hardly better than predicting no change. Barriers for electrons failed the same check (1.6 eV off, no better than no change), and oxynitrides, the interface's own dipole and the other properties are unchecked.", "properties": {"barrier for holes": {"bar": "missed, with an error in a change of 0.63 eV, where 0.5 was allowed and predicting no change gives 1.03", "least_change_taken_as_resolved": "0.65 eV"}}, "failed": {"barrier for electrons": "an error in a change of 1.63 eV, against a bar of 0.50 and 1.60 for predicting no change"}}, "known_limit": "Against 12 measured cases on GaN and SiC, ten of this method's conduction edges were within about 0.8 eV, as often high as low. MgO's was about 3 eV too low, and that of an oxide of Al and Ti 1.5 eV too high. So a change in the barrier for electrons between insulators was no better than predicting none.", "caveats": ["By our own rule, a cell is partly crystallised if its cations' strongest Bragg peak is over half a perfect crystal's. Glassy ones have 0.15 to 0.4 of it, and some lie between.", "The hybrid's gaps of these glasses can miss those of real films by about 2 eV either way. Silica's is 9.9 eV against a measured 8.9 (Afanas'ev and Stesmans, 2000), and MgO's barriers on GaN are 2.3 eV for holes and 0.1 for electrons, against a measured 1.2 and 2.8 (Supardan and colleagues, 2019)."], "quench_ps": 14.4, "partly_crystallised": false, "strongest_bragg_peak_of_the_cations": 0.252, "barriers_ev": {"electrons": -0.132, "holes": 1.983}, "r2scan_gap_at_one_k_point_ev": 2.096, "largest_force_left_ev_angstrom": 0.12, "structure_from_learned_potential": {"lattice_angstrom": [[9.228, 5.328, 0.0], [-9.228, 5.328, 0.0], [0.0, 0.0, 44.076]], "sites_fractional": [["Si", 0.0035, 0.5033, 0.6211], ["Si", 0.1658, 0.8322, 0.623], ["Si", 0.9964, 0.001, 0.6238], ["Si", 0.168, 0.3366, 0.6209], ["Si", 0.3362, 0.6726, 0.62], ["Si", 0.3323, 0.1703, 0.6217], ["Si", 0.4992, 0.5026, 0.62], ["Si", 0.6704, 0.8407, 0.6216], ["Si", 0.4997, 0.0038, 0.6225], ["Si", 0.6677, 0.3356, 0.6222], ["Si", 0.8276, 0.6647, 0.6243], ["Si", 0.8358, 0.1674, 0.6212], ["C", 0.1675, 0.6696, 0.6066], ["C", 0.3312, 0.0016, 0.6086], ["C", 0.1642, 0.1665, 0.608], ["C", 0.3335, 0.5032, 0.6066], ["C", 0.5031, 0.8394, 0.6073], ["C", 0.5007, 0.3348, 0.6073], ["C", 0.6667, 0.6701, 0.6079], ["C", 0.8356, 0.0024, 0.6066], ["C", 0.6676, 0.1692, 0.6082], ["C", 0.8343, 0.5024, 0.6084], ["C", 0.9974, 0.8328, 0.61], ["C", 0.0013, 0.3359, 0.6074], ["Si", 0.1665, 0.6673, 0.5643], ["Si", 0.3326, 0.0, 0.5651], ["Si", 0.1657, 0.166, 0.5649], ["Si", 0.3332, 0.5004, 0.5641], ["Si", 0.5009, 0.8348, 0.5646], ["Si", 0.5001, 0.3332, 0.5645], ["Si", 0.6671, 0.6675, 0.5648], ["Si", 0.834, 0.0003, 0.5644], ["Si", 0.6666, 0.167, 0.565], ["Si", 0.8334, 0.5007, 0.5651], ["Si", 0.9992, 0.833, 0.5658], ["Si", 0.0002, 0.3337, 0.5645], ["C", 0.1667, 0.5, 0.5505], ["C", 0.3333, 0.8333, 0.5505], ["C", 0.1667, 1.0, 0.5505], ["C", 0.3333, 0.3333, 0.5505], ["C", 0.5, 0.6667, 0.5505], ["C", 0.5, 0.1667, 0.5505], ["C", 0.6667, 0.5, 0.5505], ["C", 0.8333, 0.8333, 0.5505], ["C", 0.6667, 1.0, 0.5505], ["C", 0.8333, 0.3333, 0.5505], ["C", 0.0, 0.6667, 0.5505], ["C", 0.0, 0.1667, 0.5505], ["Si", 0.1667, 0.5, 0.5075], ["Si", 0.3333, 0.8333, 0.5075], ["Si", 0.1667, 1.0, 0.5075], ["Si", 0.3333, 0.3333, 0.5075], ["Si", 0.5, 0.6667, 0.5075], ["Si", 0.5, 0.1667, 0.5075], ["Si", 0.6667, 0.5, 0.5075], ["Si", 0.8333, 0.8333, 0.5075], ["Si", 0.6667, 1.0, 0.5075], ["Si", 0.8333, 0.3333, 0.5075], ["Si", 0.0, 0.6667, 0.5075], ["Si", 0.0, 0.1667, 0.5075], ["C", 0.1667, 0.6667, 0.4932], ["C", 0.3333, 0.0, 0.4932], ["C", 0.1667, 0.1667, 0.4932], ["C", 0.3333, 0.5, 0.4932], ["C", 0.5, 0.8333, 0.4932], ["C", 0.5, 0.3333, 0.4932], ["C", 0.6667, 0.6667, 0.4932], ["C", 0.8333, 0.0, 0.4932], ["C", 0.6667, 0.1667, 0.4932], ["C", 0.8333, 0.5, 0.4932], ["C", 0.0, 0.8333, 0.4932], ["C", 0.0, 0.3333, 0.4932], ["Si", 0.1667, 0.6667, 0.4504], ["Si", 0.3333, 0.0, 0.4504], ["Si", 0.1667, 0.1667, 0.4504], ["Si", 0.3333, 0.5, 0.4504], ["Si", 0.5, 0.8333, 0.4504], ["Si", 0.5, 0.3333, 0.4504], ["Si", 0.6667, 0.6667, 0.4504], ["Si", 0.8333, 0.0, 0.4504], ["Si", 0.6667, 0.1667, 0.4504], ["Si", 0.8333, 0.5, 0.4504], ["Si", 0.0, 0.8333, 0.4504], ["Si", 0.0, 0.3333, 0.4504], ["C", 1.0, 0.5, 0.4362], ["C", 0.1667, 0.8333, 0.4362], ["C", 0.0, 0.0, 0.4362], ["C", 0.1667, 0.3333, 0.4362], ["C", 0.3333, 0.6667, 0.4362], ["C", 0.3333, 0.1667, 0.4362], ["C", 0.5, 0.5, 0.4362], ["C", 0.6667, 0.8333, 0.4362], ["C", 0.5, 1.0, 0.4362], ["C", 0.6667, 0.3333, 0.4362], ["C", 0.8333, 0.6667, 0.4362], ["C", 0.8333, 0.1667, 0.4362], ["Si", 1.0, 0.5, 0.3933], ["Si", 0.1667, 0.8333, 0.3933], ["Si", 0.0, 0.0, 0.3933], ["Si", 0.1667, 0.3333, 0.3933], ["Si", 0.3333, 0.6667, 0.3933], ["Si", 0.3333, 0.1667, 0.3933], ["Si", 0.5, 0.5, 0.3933], ["Si", 0.6667, 0.8333, 0.3933], ["Si", 0.5, 1.0, 0.3933], ["Si", 0.6667, 0.3333, 0.3933], ["Si", 0.8333, 0.6667, 0.3933], ["Si", 0.8333, 0.1667, 0.3933], ["C", 0.1667, 0.6667, 0.3789], ["C", 0.3333, 0.0, 0.3789], ["C", 0.1667, 0.1667, 0.3789], ["C", 0.3333, 0.5, 0.3789], ["C", 0.5, 0.8333, 0.3789], ["C", 0.5, 0.3333, 0.3789], ["C", 0.6667, 0.6667, 0.3789], ["C", 0.8333, 0.0, 0.3789], ["C", 0.6667, 0.1667, 0.3789], ["C", 0.8333, 0.5, 0.3789], ["C", 0.0, 0.8333, 0.3789], ["C", 0.0, 0.3333, 0.3789], ["H", 0.1667, 0.6667, 0.3547], ["H", 0.3333, 0.0, 0.3547], ["H", 0.1667, 0.1667, 0.3547], ["H", 0.3333, 0.5, 0.3547], ["H", 0.5, 0.8333, 0.3547], ["H", 0.5, 0.3333, 0.3547], ["H", 0.6667, 0.6667, 0.3547], ["H", 0.8333, 0.0, 0.3547], ["H", 0.6667, 0.1667, 0.3547], ["H", 0.8333, 0.5, 0.3547], ["H", 0.0, 0.8333, 0.3547], ["H", 0.0, 0.3333, 0.3547], ["Si", 0.9987, 0.5007, 0.998], ["Si", 0.164, 0.8364, 0.0], ["Si", 0.9995, 0.0021, 0.0029], ["Si", 0.1686, 0.3329, 0.0005], ["Si", 0.3333, 0.6677, 0.9995], ["Si", 0.332, 0.1647, 0.9998], ["Si", 0.5059, 0.5039, 0.9993], ["Si", 0.6677, 0.8315, 0.9993], ["Si", 0.4996, 0.0026, 0.9996], ["Si", 0.6644, 0.3313, 0.9998], ["Si", 0.8355, 0.6728, 0.9992], ["Si", 0.8299, 0.1663, 0.0011], ["C", 0.1651, 0.6676, 0.0129], ["C", 0.3327, 0.9993, 0.0145], ["C", 0.1678, 0.1678, 0.0153], ["C", 0.3352, 0.5011, 0.0133], ["C", 0.5006, 0.8348, 0.0132], ["C", 0.4987, 0.3335, 0.0137], ["C", 0.6687, 0.6677, 0.0148], ["C", 0.8312, 0.0005, 0.0149], ["C", 0.6654, 0.1664, 0.0149], ["C", 0.833, 0.5021, 0.0127], ["C", 0.9997, 0.8351, 0.0151], ["C", 0.0003, 0.3346, 0.0135], ["Si", 0.1662, 0.6668, 0.0565], ["Si", 0.3333, 0.9998, 0.0571], ["Si", 0.1673, 0.1671, 0.0576], ["Si", 0.3339, 0.5003, 0.0567], ["Si", 0.5001, 0.8336, 0.0566], ["Si", 0.4998, 0.3335, 0.0567], ["Si", 0.6671, 0.6667, 0.0571], ["Si", 0.8324, 0.9998, 0.0575], ["Si", 0.6662, 0.1664, 0.0573], ["Si", 0.8333, 0.5005, 0.0563], ["Si", 0.9998, 0.8332, 0.0576], ["Si", 0.0001, 0.3339, 0.0568], ["C", 0.1667, 0.5, 0.0713], ["C", 0.3333, 0.8333, 0.0713], ["C", 0.1667, 1.0, 0.0713], ["C", 0.3333, 0.3333, 0.0713], ["C", 0.5, 0.6667, 0.0713], ["C", 0.5, 0.1667, 0.0713], ["C", 0.6667, 0.5, 0.0713], ["C", 0.8333, 0.8333, 0.0713], ["C", 0.6667, 1.0, 0.0713], ["C", 0.8333, 0.3333, 0.0713], ["C", 0.0, 0.6667, 0.0713], ["C", 0.0, 0.1667, 0.0713], ["Si", 0.1667, 0.5, 0.1143], ["Si", 0.3333, 0.8333, 0.1143], ["Si", 0.1667, 1.0, 0.1143], ["Si", 0.3333, 0.3333, 0.1143], ["Si", 0.5, 0.6667, 0.1143], ["Si", 0.5, 0.1667, 0.1143], ["Si", 0.6667, 0.5, 0.1143], ["Si", 0.8333, 0.8333, 0.1143], ["Si", 0.6667, 1.0, 0.1143], ["Si", 0.8333, 0.3333, 0.1143], ["Si", 0.0, 0.6667, 0.1143], ["Si", 0.0, 0.1667, 0.1143], ["C", 0.1667, 0.6667, 0.1286], ["C", 0.3333, 0.0, 0.1286], ["C", 0.1667, 0.1667, 0.1286], ["C", 0.3333, 0.5, 0.1286], ["C", 0.5, 0.8333, 0.1286], ["C", 0.5, 0.3333, 0.1286], ["C", 0.6667, 0.6667, 0.1286], ["C", 0.8333, 0.0, 0.1286], ["C", 0.6667, 0.1667, 0.1286], ["C", 0.8333, 0.5, 0.1286], ["C", 0.0, 0.8333, 0.1286], ["C", 0.0, 0.3333, 0.1286], ["Si", 0.1667, 0.6667, 0.1714], ["Si", 0.3333, 0.0, 0.1714], ["Si", 0.1667, 0.1667, 0.1714], ["Si", 0.3333, 0.5, 0.1714], ["Si", 0.5, 0.8333, 0.1714], ["Si", 0.5, 0.3333, 0.1714], ["Si", 0.6667, 0.6667, 0.1714], ["Si", 0.8333, 0.0, 0.1714], ["Si", 0.6667, 0.1667, 0.1714], ["Si", 0.8333, 0.5, 0.1714], ["Si", 0.0, 0.8333, 0.1714], ["Si", 0.0, 0.3333, 0.1714], ["C", 1.0, 0.5, 0.1855], ["C", 0.1667, 0.8333, 0.1855], ["C", 0.0, 0.0, 0.1855], ["C", 0.1667, 0.3333, 0.1855], ["C", 0.3333, 0.6667, 0.1855], ["C", 0.3333, 0.1667, 0.1855], ["C", 0.5, 0.5, 0.1855], ["C", 0.6667, 0.8333, 0.1855], ["C", 0.5, 1.0, 0.1855], ["C", 0.6667, 0.3333, 0.1855], ["C", 0.8333, 0.6667, 0.1855], ["C", 0.8333, 0.1667, 0.1855], ["Si", 1.0, 0.5, 0.2285], ["Si", 0.1667, 0.8333, 0.2285], ["Si", 0.0, 0.0, 0.2285], ["Si", 0.1667, 0.3333, 0.2285], ["Si", 0.3333, 0.6667, 0.2285], ["Si", 0.3333, 0.1667, 0.2285], ["Si", 0.5, 0.5, 0.2285], ["Si", 0.6667, 0.8333, 0.2285], ["Si", 0.5, 1.0, 0.2285], ["Si", 0.6667, 0.3333, 0.2285], ["Si", 0.8333, 0.6667, 0.2285], ["Si", 0.8333, 0.1667, 0.2285], ["C", 0.1667, 0.6667, 0.2428], ["C", 0.3333, 0.0, 0.2428], ["C", 0.1667, 0.1667, 0.2428], ["C", 0.3333, 0.5, 0.2428], ["C", 0.5, 0.8333, 0.2428], ["C", 0.5, 0.3333, 0.2428], ["C", 0.6667, 0.6667, 0.2428], ["C", 0.8333, 0.0, 0.2428], ["C", 0.6667, 0.1667, 0.2428], ["C", 0.8333, 0.5, 0.2428], ["C", 0.0, 0.8333, 0.2428], ["C", 0.0, 0.3333, 0.2428], ["H", 0.1667, 0.6667, 0.2671], ["H", 0.3333, 0.0, 0.2671], ["H", 0.1667, 0.1667, 0.2671], ["H", 0.3333, 0.5, 0.2671], ["H", 0.5, 0.8333, 0.2671], ["H", 0.5, 0.3333, 0.2671], ["H", 0.6667, 0.6667, 0.2671], ["H", 0.8333, 0.0, 0.2671], ["H", 0.6667, 0.1667, 0.2671], ["H", 0.8333, 0.5, 0.2671], ["H", 0.0, 0.8333, 0.2671], ["H", 0.0, 0.3333, 0.2671], ["Ti", 0.6287, 0.0538, 0.7932], ["Ti", 0.3158, 0.9884, 0.9371], ["O", 0.9654, 0.1611, 0.7121], ["O", 0.8746, 0.2643, 0.8571], ["O", 0.015, 0.3145, 0.9127], ["O", 0.1297, 0.2223, 0.8607], ["O", 0.5417, 0.0432, 0.7564], ["O", 0.3384, 0.6851, 0.6566], ["O", 0.6724, 0.8174, 0.9629], ["O", 0.4561, 0.3522, 0.77], ["O", 0.228, 0.7837, 0.8494], ["Ti", 0.7348, 0.2967, 0.8402], ["O", 0.6003, 0.0726, 0.8397], ["Ti", 0.8294, 0.0108, 0.6864], ["O", 0.2413, 0.5416, 0.7041], ["O", 0.0419, 0.6198, 0.8137], ["Ti", 0.245, 0.703, 0.8152], ["O", 0.6975, 0.6704, 0.8467], ["O", 0.6894, 0.6591, 0.7642], ["O", 0.4911, 0.4438, 0.7098], ["O", 0.1639, 0.3137, 0.963], ["O", 0.2575, 0.4425, 0.7586], ["Ti", 0.9719, 0.1824, 0.8772], ["O", 0.5436, 0.704, 0.9126], ["O", 0.7711, 0.4898, 0.7162], ["O", 0.3638, 0.853, 0.7136], ["O", 0.0752, 0.1488, 0.7741], ["Sr", 0.8588, 0.3261, 0.698], ["O", 0.4665, 0.5694, 0.8045], ["O", 0.8415, 0.7919, 0.9109], ["Sr", 0.0673, 0.8948, 0.7039], ["O", 0.1547, 0.8521, 0.9628], ["O", 0.2195, 0.0522, 0.8141], ["O", 0.9852, 0.0692, 0.913], ["O", 0.6363, 0.5117, 0.9067], ["O", 0.8466, 0.1633, 0.6577], ["O", 0.5619, 0.2968, 0.8534], ["O", 0.9073, 0.8914, 0.8035], ["O", 0.8278, 0.1623, 0.9633], ["Ti", 0.171, 0.5507, 0.741], ["Sr", 0.8676, 0.5632, 0.7688], ["O", 0.8008, 0.6441, 0.6615], ["O", 0.7984, 0.8748, 0.7181], ["Ti", 0.5096, 0.033, 0.7004], ["O", 0.1638, 0.8143, 0.6604], ["Sr", 0.3327, 0.0374, 0.8616], ["O", 0.0026, 0.3819, 0.7462], ["O", 0.981, 0.9974, 0.6612], ["O", 0.6797, 0.0416, 0.7038], ["O", 0.2185, 0.7019, 0.769], ["Ti", 0.3264, 0.3362, 0.68], ["Ti", 0.9911, 0.1821, 0.9438], ["O", 0.3501, 0.8642, 0.9135], ["Ti", 0.1737, 0.656, 0.6811], ["Ti", 0.3865, 0.7208, 0.9238], ["O", 0.1695, 0.9745, 0.912], ["Ti", 0.0936, 0.2601, 0.7419], ["O", 0.4647, 0.1557, 0.9143], ["O", 0.4768, 0.7198, 0.7494], ["O", 0.6603, 0.0528, 0.9052], ["O", 0.5017, 0.7943, 0.8611], ["Ti", 0.3943, 0.2329, 0.738], ["O", 0.9965, 0.0129, 0.9656], ["O", 0.0206, 0.5107, 0.6585], ["Sr", 0.3735, 0.342, 0.9234], ["O", 0.4316, 0.4546, 0.8653], ["Ti", 0.4107, 0.8427, 0.7568], ["O", 0.7322, 0.9735, 0.7807], ["Ti", 0.8527, 0.8431, 0.8425], ["O", 0.2527, 0.5512, 0.8335], ["O", 0.3311, 0.1906, 0.6592], ["O", 0.3234, 0.1506, 0.9631], ["O", 0.4927, 0.0137, 0.6593], ["O", 0.4954, 0.0145, 0.9623], ["Ti", 0.3852, 0.5971, 0.8645], ["O", 0.823, 0.9885, 0.8603], ["O", 0.4929, 0.4961, 0.6574], ["O", 0.998, 0.4989, 0.9607], ["O", 0.2746, 0.5679, 0.8989], ["O", 0.0266, 0.6073, 0.8941], ["Ti", 0.644, 0.9763, 0.8687], ["O", 0.6565, 0.3098, 0.9636], ["Ti", 0.1107, 0.9965, 0.7821], ["Ti", 0.8016, 0.8494, 0.7611], ["O", 0.51, 0.1997, 0.7122], ["O", 0.2355, 0.2376, 0.7168], ["O", 0.8157, 0.5003, 0.8498], ["O", 0.3309, 0.6648, 0.9624], ["O", 0.1871, 0.3448, 0.658], ["Ti", 0.0167, 0.6628, 0.8547], ["O", 0.0758, 0.6401, 0.716], ["O", 0.257, 0.0506, 0.7512], ["O", 0.9749, 0.8361, 0.7555], ["O", 0.8473, 0.7005, 0.9621], ["O", 0.4335, 0.8695, 0.7999], ["Ti", 0.6323, 0.1846, 0.9314], ["O", 0.7768, 0.3439, 0.9117], ["O", 0.6846, 0.8594, 0.6585], ["O", 0.9998, 0.8219, 0.8571], ["Sr", 0.271, 0.3195, 0.8159], ["Ti", 0.6659, 0.482, 0.686], ["Ti", 0.9959, 0.8907, 0.9332], ["O", 0.7326, 0.2641, 0.7995], ["Ti", 0.9632, 0.4587, 0.9198], ["O", 0.6724, 0.3457, 0.6598], ["Ti", 0.6322, 0.4899, 0.8665], ["Ti", 0.6731, 0.675, 0.935], ["O", 0.5254, 0.5165, 0.9623], ["Ti", 0.4788, 0.5477, 0.7677], ["Sr", 0.5126, 0.7014, 0.6954]]}, "structure_after_r2scan": {"lattice_angstrom": [[9.228, 5.328, 0.0], [-9.228, 5.328, 0.0], [0.0, 0.0, 44.076]], "sites_fractional": [["Si", 0.0037, 0.5012, 0.6211], ["Si", 0.1654, 0.8292, 0.6233], ["Si", 0.9957, 0.9984, 0.6236], ["Si", 0.1673, 0.3342, 0.6208], ["Si", 0.3363, 0.6701, 0.6201], ["Si", 0.3327, 0.1695, 0.6218], ["Si", 0.4988, 0.5011, 0.62], ["Si", 0.6695, 0.8383, 0.6215], ["Si", 0.499, 0.0017, 0.6223], ["Si", 0.6677, 0.3337, 0.6219], ["Si", 0.827, 0.6629, 0.6233], ["Si", 0.8347, 0.1653, 0.6213], ["C", 0.1678, 0.6676, 0.6067], ["C", 0.3306, 0.0, 0.6089], ["C", 0.164, 0.1646, 0.6081], ["C", 0.3332, 0.5011, 0.6066], ["C", 0.5024, 0.8374, 0.6073], ["C", 0.5011, 0.3339, 0.6074], ["C", 0.6659, 0.6683, 0.6076], ["C", 0.8349, 0.0008, 0.6067], ["C", 0.6671, 0.1673, 0.6082], ["C", 0.8345, 0.5007, 0.6082], ["C", 0.9977, 0.8311, 0.61], ["C", 0.0003, 0.3336, 0.6074], ["Si", 0.1666, 0.6669, 0.5644], ["Si", 0.3324, 0.9997, 0.5653], ["Si", 0.1656, 0.1656, 0.565], ["Si", 0.3332, 0.5002, 0.5642], ["Si", 0.5008, 0.8344, 0.5646], ["Si", 0.5002, 0.3331, 0.5646], ["Si", 0.6668, 0.6672, 0.5647], ["Si", 0.8338, 0.0001, 0.5645], ["Si", 0.6666, 0.1666, 0.5649], ["Si", 0.8336, 0.5003, 0.565], ["Si", 0.9994, 0.8328, 0.5657], ["Si", 0.0001, 0.3333, 0.5646], ["C", 0.1667, 0.5, 0.5505], ["C", 0.3333, 0.8333, 0.5505], ["C", 0.1667, 1.0, 0.5505], ["C", 0.3333, 0.3333, 0.5505], ["C", 0.5, 0.6667, 0.5505], ["C", 0.5, 0.1667, 0.5505], ["C", 0.6667, 0.5, 0.5505], ["C", 0.8333, 0.8333, 0.5505], ["C", 0.6667, 1.0, 0.5505], ["C", 0.8333, 0.3333, 0.5505], ["C", 0.0, 0.6667, 0.5505], ["C", 0.0, 0.1667, 0.5505], ["Si", 0.1667, 0.5, 0.5075], ["Si", 0.3333, 0.8333, 0.5075], ["Si", 0.1667, 1.0, 0.5075], ["Si", 0.3333, 0.3333, 0.5075], ["Si", 0.5, 0.6667, 0.5075], ["Si", 0.5, 0.1667, 0.5075], ["Si", 0.6667, 0.5, 0.5075], ["Si", 0.8333, 0.8333, 0.5075], ["Si", 0.6667, 1.0, 0.5075], ["Si", 0.8333, 0.3333, 0.5075], ["Si", 0.0, 0.6667, 0.5075], ["Si", 0.0, 0.1667, 0.5075], ["C", 0.1667, 0.6667, 0.4932], ["C", 0.3333, 0.0, 0.4932], ["C", 0.1667, 0.1667, 0.4932], ["C", 0.3333, 0.5, 0.4932], ["C", 0.5, 0.8333, 0.4932], ["C", 0.5, 0.3333, 0.4932], ["C", 0.6667, 0.6667, 0.4932], ["C", 0.8333, 0.0, 0.4932], ["C", 0.6667, 0.1667, 0.4932], ["C", 0.8333, 0.5, 0.4932], ["C", 0.0, 0.8333, 0.4932], ["C", 0.0, 0.3333, 0.4932], ["Si", 0.1667, 0.6667, 0.4504], ["Si", 0.3333, 0.0, 0.4504], ["Si", 0.1667, 0.1667, 0.4504], ["Si", 0.3333, 0.5, 0.4504], ["Si", 0.5, 0.8333, 0.4504], ["Si", 0.5, 0.3333, 0.4504], ["Si", 0.6667, 0.6667, 0.4504], ["Si", 0.8333, 0.0, 0.4504], ["Si", 0.6667, 0.1667, 0.4504], ["Si", 0.8333, 0.5, 0.4504], ["Si", 0.0, 0.8333, 0.4504], ["Si", 0.0, 0.3333, 0.4504], ["C", 1.0, 0.5, 0.4362], ["C", 0.1667, 0.8333, 0.4362], ["C", 0.0, 0.0, 0.4362], ["C", 0.1667, 0.3333, 0.4362], ["C", 0.3333, 0.6667, 0.4362], ["C", 0.3333, 0.1667, 0.4362], ["C", 0.5, 0.5, 0.4362], ["C", 0.6667, 0.8333, 0.4362], ["C", 0.5, 1.0, 0.4362], ["C", 0.6667, 0.3333, 0.4362], ["C", 0.8333, 0.6667, 0.4362], ["C", 0.8333, 0.1667, 0.4362], ["Si", 1.0, 0.5, 0.3933], ["Si", 0.1667, 0.8333, 0.3933], ["Si", 0.0, 0.0, 0.3933], ["Si", 0.1667, 0.3333, 0.3933], ["Si", 0.3333, 0.6667, 0.3933], ["Si", 0.3333, 0.1667, 0.3933], ["Si", 0.5, 0.5, 0.3933], ["Si", 0.6667, 0.8333, 0.3933], ["Si", 0.5, 1.0, 0.3933], ["Si", 0.6667, 0.3333, 0.3933], ["Si", 0.8333, 0.6667, 0.3933], ["Si", 0.8333, 0.1667, 0.3933], ["C", 0.1667, 0.6667, 0.3789], ["C", 0.3333, 0.0, 0.3789], ["C", 0.1667, 0.1667, 0.3789], ["C", 0.3333, 0.5, 0.3789], ["C", 0.5, 0.8333, 0.3789], ["C", 0.5, 0.3333, 0.3789], ["C", 0.6667, 0.6667, 0.3789], ["C", 0.8333, 0.0, 0.3789], ["C", 0.6667, 0.1667, 0.3789], ["C", 0.8333, 0.5, 0.3789], ["C", 0.0, 0.8333, 0.3789], ["C", 0.0, 0.3333, 0.3789], ["H", 0.1667, 0.6667, 0.3547], ["H", 0.3333, 0.0, 0.3547], ["H", 0.1667, 0.1667, 0.3547], ["H", 0.3333, 0.5, 0.3547], ["H", 0.5, 0.8333, 0.3547], ["H", 0.5, 0.3333, 0.3547], ["H", 0.6667, 0.6667, 0.3547], ["H", 0.8333, 0.0, 0.3547], ["H", 0.6667, 0.1667, 0.3547], ["H", 0.8333, 0.5, 0.3547], ["H", 0.0, 0.8333, 0.3547], ["H", 0.0, 0.3333, 0.3547], ["Si", 0.9985, 0.4985, 0.9982], ["Si", 0.1641, 0.8342, 0.0003], ["Si", 0.9995, 0.0001, 0.0031], ["Si", 0.168, 0.3308, 0.0005], ["Si", 0.3337, 0.6664, 0.9992], ["Si", 0.3317, 0.1626, 0.9996], ["Si", 0.5051, 0.5029, 0.999], ["Si", 0.6687, 0.8305, 1.0], ["Si", 0.4994, 0.0003, 0.9998], ["Si", 0.6643, 0.3298, 0.9995], ["Si", 0.8345, 0.6703, 0.9994], ["Si", 0.83, 0.1647, 0.0013], ["C", 0.1654, 0.6659, 0.0128], ["C", 0.3327, 0.9978, 0.0145], ["C", 0.168, 0.1663, 0.0152], ["C", 0.3347, 0.4998, 0.013], ["C", 0.5009, 0.8332, 0.0132], ["C", 0.4986, 0.3326, 0.0133], ["C", 0.6679, 0.6657, 0.015], ["C", 0.8319, 0.9996, 0.0151], ["C", 0.6654, 0.1652, 0.0147], ["C", 0.8328, 0.5001, 0.0126], ["C", 0.9996, 0.8332, 0.0151], ["C", 0.0002, 0.333, 0.0136], ["Si", 0.1663, 0.6665, 0.0565], ["Si", 0.3332, 0.9995, 0.0571], ["Si", 0.1674, 0.1668, 0.0575], ["Si", 0.3338, 0.4999, 0.0566], ["Si", 0.5001, 0.8333, 0.0566], ["Si", 0.4997, 0.3333, 0.0565], ["Si", 0.6668, 0.6661, 0.0572], ["Si", 0.8325, 0.9996, 0.0576], ["Si", 0.6662, 0.1661, 0.0573], ["Si", 0.8331, 0.5001, 0.0563], ["Si", 0.9997, 0.8329, 0.0575], ["Si", 0.0, 0.3335, 0.0568], ["C", 0.1667, 0.5, 0.0713], ["C", 0.3333, 0.8333, 0.0713], ["C", 0.1667, 1.0, 0.0713], ["C", 0.3333, 0.3333, 0.0713], ["C", 0.5, 0.6667, 0.0713], ["C", 0.5, 0.1667, 0.0713], ["C", 0.6667, 0.5, 0.0713], ["C", 0.8333, 0.8333, 0.0713], ["C", 0.6667, 1.0, 0.0713], ["C", 0.8333, 0.3333, 0.0713], ["C", 0.0, 0.6667, 0.0713], ["C", 0.0, 0.1667, 0.0713], ["Si", 0.1667, 0.5, 0.1143], ["Si", 0.3333, 0.8333, 0.1143], ["Si", 0.1667, 1.0, 0.1143], ["Si", 0.3333, 0.3333, 0.1143], ["Si", 0.5, 0.6667, 0.1143], ["Si", 0.5, 0.1667, 0.1143], ["Si", 0.6667, 0.5, 0.1143], ["Si", 0.8333, 0.8333, 0.1143], ["Si", 0.6667, 1.0, 0.1143], ["Si", 0.8333, 0.3333, 0.1143], ["Si", 0.0, 0.6667, 0.1143], ["Si", 0.0, 0.1667, 0.1143], ["C", 0.1667, 0.6667, 0.1286], ["C", 0.3333, 0.0, 0.1286], ["C", 0.1667, 0.1667, 0.1286], ["C", 0.3333, 0.5, 0.1286], ["C", 0.5, 0.8333, 0.1286], ["C", 0.5, 0.3333, 0.1286], ["C", 0.6667, 0.6667, 0.1286], ["C", 0.8333, 0.0, 0.1286], ["C", 0.6667, 0.1667, 0.1286], ["C", 0.8333, 0.5, 0.1286], ["C", 0.0, 0.8333, 0.1286], ["C", 0.0, 0.3333, 0.1286], ["Si", 0.1667, 0.6667, 0.1714], ["Si", 0.3333, 0.0, 0.1714], ["Si", 0.1667, 0.1667, 0.1714], ["Si", 0.3333, 0.5, 0.1714], ["Si", 0.5, 0.8333, 0.1714], ["Si", 0.5, 0.3333, 0.1714], ["Si", 0.6667, 0.6667, 0.1714], ["Si", 0.8333, 0.0, 0.1714], ["Si", 0.6667, 0.1667, 0.1714], ["Si", 0.8333, 0.5, 0.1714], ["Si", 0.0, 0.8333, 0.1714], ["Si", 0.0, 0.3333, 0.1714], ["C", 1.0, 0.5, 0.1855], ["C", 0.1667, 0.8333, 0.1855], ["C", 0.0, 0.0, 0.1855], ["C", 0.1667, 0.3333, 0.1855], ["C", 0.3333, 0.6667, 0.1855], ["C", 0.3333, 0.1667, 0.1855], ["C", 0.5, 0.5, 0.1855], ["C", 0.6667, 0.8333, 0.1855], ["C", 0.5, 1.0, 0.1855], ["C", 0.6667, 0.3333, 0.1855], ["C", 0.8333, 0.6667, 0.1855], ["C", 0.8333, 0.1667, 0.1855], ["Si", 1.0, 0.5, 0.2285], ["Si", 0.1667, 0.8333, 0.2285], ["Si", 0.0, 0.0, 0.2285], ["Si", 0.1667, 0.3333, 0.2285], ["Si", 0.3333, 0.6667, 0.2285], ["Si", 0.3333, 0.1667, 0.2285], ["Si", 0.5, 0.5, 0.2285], ["Si", 0.6667, 0.8333, 0.2285], ["Si", 0.5, 1.0, 0.2285], ["Si", 0.6667, 0.3333, 0.2285], ["Si", 0.8333, 0.6667, 0.2285], ["Si", 0.8333, 0.1667, 0.2285], ["C", 0.1667, 0.6667, 0.2428], ["C", 0.3333, 0.0, 0.2428], ["C", 0.1667, 0.1667, 0.2428], ["C", 0.3333, 0.5, 0.2428], ["C", 0.5, 0.8333, 0.2428], ["C", 0.5, 0.3333, 0.2428], ["C", 0.6667, 0.6667, 0.2428], ["C", 0.8333, 0.0, 0.2428], ["C", 0.6667, 0.1667, 0.2428], ["C", 0.8333, 0.5, 0.2428], ["C", 0.0, 0.8333, 0.2428], ["C", 0.0, 0.3333, 0.2428], ["H", 0.1667, 0.6667, 0.2671], ["H", 0.3333, 0.0, 0.2671], ["H", 0.1667, 0.1667, 0.2671], ["H", 0.3333, 0.5, 0.2671], ["H", 0.5, 0.8333, 0.2671], ["H", 0.5, 0.3333, 0.2671], ["H", 0.6667, 0.6667, 0.2671], ["H", 0.8333, 0.0, 0.2671], ["H", 0.6667, 0.1667, 0.2671], ["H", 0.8333, 0.5, 0.2671], ["H", 0.0, 0.8333, 0.2671], ["H", 0.0, 0.3333, 0.2671], ["Ti", 0.621, 0.0325, 0.7953], ["Ti", 0.317, 0.9807, 0.9373], ["O", 0.9629, 0.1569, 0.7114], ["O", 0.8809, 0.258, 0.8567], ["O", 0.0123, 0.3039, 0.9123], ["O", 0.1231, 0.2044, 0.86], ["O", 0.5385, 0.0288, 0.7582], ["O", 0.3409, 0.6792, 0.6569], ["O", 0.6797, 0.8192, 0.9636], ["O", 0.4571, 0.3436, 0.77], ["O", 0.2212, 0.7647, 0.8498], ["Ti", 0.7294, 0.2761, 0.8421], ["O", 0.6017, 0.0493, 0.8428], ["Ti", 0.8301, 0.0081, 0.6856], ["O", 0.2457, 0.5313, 0.7043], ["O", 0.0327, 0.6061, 0.8138], ["Ti", 0.2336, 0.6842, 0.8153], ["O", 0.6988, 0.656, 0.8456], ["O", 0.684, 0.6515, 0.7641], ["O", 0.4907, 0.4349, 0.7097], ["O", 0.1614, 0.3102, 0.9629], ["O", 0.2534, 0.4258, 0.7599], ["Ti", 0.9663, 0.1671, 0.877], ["O", 0.5639, 0.7375, 0.9131], ["O", 0.7789, 0.5065, 0.7146], ["O", 0.3632, 0.8416, 0.7135], ["O", 0.0683, 0.1281, 0.7727], ["Sr", 0.8594, 0.3257, 0.6983], ["O", 0.4595, 0.5556, 0.8054], ["O", 0.8441, 0.7837, 0.9109], ["Sr", 0.988, 0.8055, 0.6996], ["O", 0.1562, 0.848, 0.9628], ["O", 0.2147, 0.0353, 0.8135], ["O", 0.985, 0.0601, 0.913], ["O", 0.6283, 0.5105, 0.9061], ["O", 0.8428, 0.1598, 0.658], ["O", 0.5586, 0.2783, 0.8551], ["O", 0.9055, 0.8743, 0.8031], ["O", 0.8282, 0.1601, 0.9632], ["Ti", 0.1767, 0.5402, 0.7414], ["Sr", 0.8635, 0.552, 0.7694], ["O", 0.7994, 0.6422, 0.6607], ["O", 0.795, 0.8676, 0.7182], ["Ti", 0.5059, 0.0235, 0.7001], ["O", 0.1607, 0.8051, 0.6606], ["Sr", 0.3299, 0.0206, 0.8619], ["O", 0.005, 0.3728, 0.7464], ["O", 0.9766, 0.9897, 0.6611], ["O", 0.6741, 0.0303, 0.704], ["O", 0.2082, 0.6914, 0.7689], ["Ti", 0.3233, 0.3331, 0.6803], ["Ti", 0.9904, 0.1747, 0.944], ["O", 0.3509, 0.8553, 0.9127], ["Ti", 0.1785, 0.6502, 0.6811], ["Ti", 0.3869, 0.7114, 0.9229], ["O", 0.1711, 0.9675, 0.9115], ["Ti", 0.0913, 0.2472, 0.7416], ["O", 0.4656, 0.1467, 0.9144], ["O", 0.4568, 0.7, 0.7501], ["O", 0.6647, 0.0475, 0.9058], ["O", 0.4868, 0.7656, 0.8594], ["Ti", 0.3957, 0.2248, 0.7377], ["O", 0.9975, 0.0098, 0.9657], ["O", 0.0219, 0.5071, 0.6586], ["Sr", 0.3732, 0.3349, 0.9235], ["O", 0.4281, 0.436, 0.8629], ["Ti", 0.4017, 0.8324, 0.7575], ["O", 0.7257, 0.9541, 0.7822], ["Ti", 0.8514, 0.8296, 0.8423], ["O", 0.2327, 0.5247, 0.8321], ["O", 0.3354, 0.1928, 0.6593], ["O", 0.3225, 0.1455, 0.9628], ["O", 0.4909, 0.0083, 0.6592], ["O", 0.4949, 0.01, 0.9623], ["Ti", 0.3714, 0.5715, 0.8618], ["O", 0.8147, 0.9702, 0.8612], ["O", 0.4933, 0.4948, 0.6577], ["O", 0.9965, 0.4928, 0.9609], ["O", 0.2865, 0.5471, 0.8994], ["O", 0.0306, 0.5944, 0.8945], ["Ti", 0.6328, 0.9434, 0.8722], ["O", 0.6561, 0.307, 0.9632], ["Ti", 0.1134, 0.9811, 0.7803], ["Ti", 0.8022, 0.8413, 0.7618], ["O", 0.5195, 0.1953, 0.7135], ["O", 0.2367, 0.2327, 0.7171], ["O", 0.8107, 0.4826, 0.8505], ["O", 0.3344, 0.665, 0.9621], ["O", 0.1845, 0.3406, 0.6579], ["Ti", 0.0103, 0.646, 0.8553], ["O", 0.0747, 0.6221, 0.7157], ["O", 0.2654, 0.0439, 0.7518], ["O", 0.9719, 0.8203, 0.7547], ["O", 0.8436, 0.6956, 0.9623], ["O", 0.424, 0.8543, 0.8008], ["Ti", 0.6327, 0.1777, 0.932], ["O", 0.7745, 0.3369, 0.911], ["O", 0.6831, 0.8543, 0.6584], ["O", 0.9965, 0.807, 0.8575], ["Sr", 0.2614, 0.2986, 0.8145], ["Ti", 0.6606, 0.4766, 0.6849], ["Ti", 0.9985, 0.8884, 0.9329], ["O", 0.7216, 0.2404, 0.8014], ["Ti", 0.96, 0.4462, 0.9204], ["O", 0.6725, 0.342, 0.6596], ["Ti", 0.6278, 0.4754, 0.8666], ["Ti", 0.676, 0.6786, 0.9361], ["O", 0.5237, 0.5178, 0.9618], ["Ti", 0.4748, 0.5359, 0.7685], ["Sr", 0.5163, 0.7013, 0.6962]]}, "definitions": "The barrier for holes is the channel's valence edge less the insulator's, and that for electrons is the insulator's conduction edge less the channel's. By our own rule, the glass's valence edge passes over one filled level for every 20 anions, which in oxides usually puts it 0.2 to 0.7 eV under the highest, and with nitrogen can put it further. Its conduction edge passes over up to as many empty levels that are spread over fewer than ten atoms.", "run_times": ["r²SCAN and HSE06 on the channel's crystal (8 atoms): 8 s on 16 vCPUs (Intel Xeon).", "melt, quench and vibrations of the glass with PET-MAD, 6 runs (98 atoms): 1,017 to 2,001 s each on 4 vCPUs (AMD EPYC, Intel Xeon).", "r²SCAN relaxation of the glass in the DFT code, 6 runs (98 atoms): 176 to 836 s each on 16 vCPUs (Intel Xeon).", "levels of the glass in the DFT code, once with HSE06 and twice with dielectric-dependent PBE0, 6 runs (98 atoms): 339 to 502 s each on 16 vCPUs (Intel Xeon).", "melt and quench of the insulator on the channel with PET-MAD, 10 runs (278 atoms): 1,322 to 4,256 s each on 16 vCPUs (AMD EPYC).", "r²SCAN relaxation of the stack in the DFT code, 10 runs (374 atoms): 235 to 494 s each on 16 vCPUs (Intel Xeon)."]}